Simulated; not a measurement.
{"material": "amorphous Y₀.₈Sc₀.₂O₁.₀₉N₀.₂₇ on GaN", "family": "amorphous insulators on GaN and silicon carbide", "design": {"channel": "GaN", "host": "Y", "guest": "Sc", "share": 0.2, "nitrogen": 0.2}, "what": "one cell of amorphous Y₀.₈Sc₀.₂O₁.₀₉N₀.₂₇", "formula": "Sc9Y35N12O48", "method": "Quenched from the melt with the learned potential PET-MAD, which also gave the vibrations, and relaxed with its cell in r²SCAN (our DFT code). The gap with vibrations is from one snapshot, so its difference from the gap at rest is noisy. A gap is at Γ. It passes over one filled level for every 20 anions, and up to as many empty ones that are spread over fewer than ten atoms. The optical permittivity is from r²SCAN in VASP.", "check_against_measurements": {"summary": "Barriers for holes were compared with 18 photoemission values from three groups, mostly of simple oxides on GaN. A change of insulator within one group's values was 0.63 eV off, against 1.03 eV for predicting no change, but among the metal oxides alone it was hardly better than predicting no change. Barriers for electrons failed the same check (1.6 eV off, no better than no change), and oxynitrides, the interface's own dipole and the other properties are unchecked.", "properties": {"barrier for holes": {"bar": "missed, with an error in a change of 0.63 eV, where 0.5 was allowed and predicting no change gives 1.03", "least_change_taken_as_resolved": "0.65 eV"}}, "failed": {"barrier for electrons": "an error in a change of 1.63 eV, against a bar of 0.50 and 1.60 for predicting no change"}}, "known_limit": "Against 12 measured cases on GaN and SiC, ten of this method's conduction edges were within about 0.8 eV, as often high as low. MgO's was about 3 eV too low, and that of an oxide of Al and Ti 1.5 eV too high. So a change in the barrier for electrons between insulators was no better than predicting none.", "caveats": ["By our own rule, a cell is partly crystallised if its cations' strongest Bragg peak is over half a perfect crystal's. Glassy ones have 0.15 to 0.4 of it, and some lie between.", "The hybrid's gaps of these glasses can miss those of real films by about 2 eV either way. Silica's is 9.9 eV against a measured 8.9 (Afanas'ev and Stesmans, 2000), and MgO's barriers on GaN are 2.3 eV for holes and 0.1 for electrons, against a measured 1.2 and 2.8 (Supardan and colleagues, 2019)."], "quench_ps": 13.8, "partly_crystallised": true, "density_g_cm3": 4.838, "optical_permittivity_zz": 4.416, "gap_ev": {"r2scan": 2.992, "hse06": 3.821, "dielectric_dependent_pbe0": 4.371, "dielectric_dependent_pbe0_with_vibrations": 4.241}, "cations": {"Sc": {"anions_around": 5.444, "median_bond_angstrom": 2.131}, "Y": {"anions_around": 6.0, "median_bond_angstrom": 2.303}}, "largest_force_left_ev_angstrom": 0.074, "structure_from_learned_potential": {"lattice_angstrom": [[11.652, 0.0, 0.0], [0.0, 11.652, 0.0], [0.0, 0.0, 11.652]], "sites_fractional": [["Sc", 0.4901, 0.8188, 0.4422], ["O", 0.0158, 0.7132, 0.2479], ["O", 0.612, 0.8157, 0.5675], ["Sc", 0.7044, 0.6566, 0.397], ["Y", 0.6446, 0.8649, 0.2103], ["N", 0.7474, 0.0106, 0.145], ["O", 0.6707, 0.2971, 0.6993], ["Y", 0.0778, 0.5507, 0.7917], ["O", 0.2494, 0.844, 0.2555], ["O", 0.7309, 0.7408, 0.7609], ["O", 0.3293, 0.0628, 0.3612], ["Y", 0.3459, 0.0064, 0.178], ["O", 0.7804, 0.5567, 0.2816], ["N", 0.9189, 0.9224, 0.8396], ["Y", 0.1334, 0.3536, 0.229], ["Sc", 0.3216, 0.9777, 0.66], ["Y", 0.546, 0.4116, 0.6121], ["O", 0.3088, 0.5974, 0.4616], ["Sc", 0.4328, 0.6951, 0.1295], ["Y", 0.8929, 0.3273, 0.052], ["O", 0.0239, 0.9677, 0.3478], ["Sc", 0.6048, 0.4402, 0.061], ["Y", 0.394, 0.2977, 0.1798], ["O", 0.0937, 0.485, 0.3794], ["N", 0.3137, 0.3452, 0.3685], ["O", 0.6233, 0.5272, 0.7684], ["O", 0.3251, 0.7091, 0.9869], ["Y", 0.5112, 0.1323, 0.3925], ["O", 0.477, 0.8773, 0.1008], ["O", 0.941, 0.4339, 0.7296], ["O", 0.4573, 0.005, 0.7884], ["O", 0.4961, 0.3077, 0.0086], ["Y", 0.5281, 0.1636, 0.7131], ["Y", 0.8949, 0.7856, 0.6977], ["O", 0.1448, 0.3106, 0.5714], ["Y", 0.1239, 0.1288, 0.02], ["N", 0.2438, 0.5023, 0.866], ["O", 0.9785, 0.2204, 0.915], ["Y", 0.7673, 0.4083, 0.8158], ["Sc", 0.2199, 0.4464, 0.4911], ["O", 0.7614, 0.2637, 0.178], ["Sc", 0.7224, 0.9459, 0.4894], ["Y", 0.7136, 0.375, 0.3234], ["Y", 0.9601, 0.4879, 0.526], ["Y", 0.3278, 0.3304, 0.8972], ["O", 0.1246, 0.7655, 0.4759], ["Y", 0.0687, 0.2616, 0.7388], ["N", 0.7815, 0.5017, 0.9946], ["O", 0.7653, 0.8191, 0.3587], ["Y", 0.6814, 0.665, 0.9338], ["Y", 0.2058, 0.9299, 0.4187], ["Y", 0.6287, 0.9103, 0.7668], ["Y", 0.9867, 0.0506, 0.5389], ["O", 0.0233, 0.4716, 0.1157], ["O", 0.4217, 0.1102, 0.5737], ["O", 0.0086, 0.2252, 0.1714], ["O", 0.7717, 0.7683, 0.0693], ["N", 0.5308, 0.5875, 0.0207], ["N", 0.922, 0.1708, 0.6655], ["O", 0.5501, 0.4184, 0.2252], ["O", 0.4258, 0.3206, 0.7278], ["O", 0.7498, 0.2561, 0.933], ["N", 0.2186, 0.9536, 0.0158], ["O", 0.5251, 0.7676, 0.839], ["N", 0.6009, 0.2888, 0.4628], ["O", 0.2068, 0.2002, 0.8582], ["O", 0.0655, 0.7255, 0.7408], ["Y", 0.1999, 0.5649, 0.0467], ["O", 0.9786, 0.989, 0.0882], ["Y", 0.1865, 0.6559, 0.3267], ["Y", 0.4438, 0.5317, 0.343], ["Y", 0.0975, 0.856, 0.142], ["O", 0.6038, 0.5646, 0.5096], ["Y", 0.9465, 0.7898, 0.4059], ["Y", 0.3801, 0.8812, 0.9239], ["O", 0.3464, 0.856, 0.5345], ["O", 0.8677, 0.651, 0.5171], ["O", 0.0633, 0.7159, 0.0074], ["O", 0.6926, 0.0148, 0.9098], ["O", 0.2657, 0.8504, 0.7664], ["O", 0.1329, 0.543, 0.6164], ["O", 0.6762, 0.0493, 0.637], ["Y", 0.4168, 0.6031, 0.8587], ["Y", 0.7682, 0.2236, 0.5534], ["O", 0.5773, 0.9565, 0.381], ["N", 0.5392, 0.7092, 0.3105], ["Y", 0.1016, 0.8544, 0.8735], ["N", 0.1759, 0.0429, 0.5774], ["Y", 0.8469, 0.1099, 0.8265], ["O", 0.4997, 0.1358, 0.1983], ["Y", 0.8915, 0.0862, 0.2419], ["Y", 0.8935, 0.6124, 0.132], ["Y", 0.246, 0.7045, 0.6182], ["Sc", 0.5913, 0.6655, 0.6621], ["N", 0.3157, 0.5877, 0.2066], ["O", 0.4237, 0.6268, 0.67], ["O", 0.8813, 0.8986, 0.5555], ["O", 0.8152, 0.0856, 0.4253], ["Sc", 0.8303, 0.9245, 0.0111], ["O", 0.2508, 0.3798, 0.0803], ["O", 0.8514, 0.3597, 0.4539], ["Y", 0.2703, 0.192, 0.4976], ["Y", 0.6459, 0.1486, 0.0626], ["O", 0.252, 0.1679, 0.152]]}, "structure_after_r2scan": {"lattice_angstrom": [[11.273, -0.308, -0.403], [-0.308, 11.961, -0.296], [-0.403, -0.296, 11.364]], "sites_fractional": [["Sc", 0.4787, 0.7977, 0.416], ["O", 0.024, 0.7123, 0.2607], ["O", 0.6266, 0.7718, 0.5413], ["Sc", 0.7043, 0.6527, 0.3801], ["Y", 0.653, 0.8659, 0.1974], ["N", 0.7614, 0.0035, 0.1206], ["O", 0.666, 0.3156, 0.6712], ["Y", 0.093, 0.5832, 0.8052], ["O", 0.2715, 0.8602, 0.2728], ["O", 0.7196, 0.8278, 0.8278], ["O", 0.3303, 0.1052, 0.3649], ["Y", 0.3541, 0.9941, 0.1631], ["O", 0.7857, 0.5539, 0.2718], ["N", 0.9558, 0.9867, 0.8813], ["Y", 0.1382, 0.3591, 0.2598], ["Sc", 0.266, 0.0449, 0.745], ["Y", 0.5244, 0.3675, 0.54], ["O", 0.369, 0.6542, 0.4706], ["Sc", 0.4425, 0.6898, 0.1198], ["Y", 0.8912, 0.3304, 0.0536], ["O", 0.0292, 0.9683, 0.383], ["Sc", 0.5842, 0.4274, 0.0237], ["Y", 0.4308, 0.2543, 0.2335], ["O", 0.1208, 0.5034, 0.4014], ["N", 0.3407, 0.3742, 0.4056], ["O", 0.683, 0.5919, 0.7282], ["O", 0.2654, 0.6753, 0.8916], ["Y", 0.5128, 0.0883, 0.4485], ["O", 0.4745, 0.8525, 0.0739], ["O", 0.9579, 0.4517, 0.7255], ["O", 0.427, 0.9992, 0.8064], ["O", 0.5006, 0.2577, 0.0382], ["Y", 0.5573, 0.2188, 0.7919], ["Y", 0.8103, 0.7399, 0.6739], ["O", 0.1598, 0.3524, 0.5898], ["Y", 0.0978, 0.0947, 0.0172], ["N", 0.2089, 0.434, 0.8808], ["O", 0.9888, 0.2359, 0.9292], ["Y", 0.7768, 0.4343, 0.7929], ["Sc", 0.2614, 0.4802, 0.5339], ["O", 0.7604, 0.2688, 0.1659], ["Sc", 0.7292, 0.9327, 0.477], ["Y", 0.7152, 0.3809, 0.3087], ["Y", 0.9767, 0.4939, 0.5301], ["Y", 0.3162, 0.2914, 0.9713], ["O", 0.1492, 0.7893, 0.4865], ["Y", 0.0821, 0.294, 0.7595], ["N", 0.7653, 0.5084, 0.9813], ["O", 0.7782, 0.8164, 0.3454], ["Y", 0.6689, 0.6673, 0.9215], ["Y", 0.2233, 0.9567, 0.4343], ["Y", 0.5813, 0.9265, 0.733], ["Y", 0.986, 0.0431, 0.5704], ["O", 0.0241, 0.4616, 0.138], ["O", 0.438, 0.2057, 0.6142], ["O", 0.0209, 0.2115, 0.1868], ["O", 0.7751, 0.7611, 0.07], ["N", 0.5085, 0.5824, 0.9931], ["N", 0.9215, 0.1862, 0.6694], ["O", 0.5451, 0.4179, 0.2055], ["O", 0.4756, 0.3722, 0.8611], ["O", 0.7383, 0.2807, 0.9063], ["N", 0.2182, 0.9231, 0.0062], ["O", 0.4626, 0.7403, 0.7372], ["N", 0.5983, 0.254, 0.4077], ["O", 0.2095, 0.1683, 0.8512], ["O", 0.9715, 0.7108, 0.763], ["Y", 0.1841, 0.5344, 0.0545], ["O", 0.9961, 0.9536, 0.1196], ["Y", 0.1953, 0.6669, 0.345], ["Y", 0.4366, 0.5256, 0.3089], ["Y", 0.1182, 0.8217, 0.1362], ["O", 0.5949, 0.5303, 0.4607], ["Y", 0.9592, 0.7927, 0.4208], ["Y", 0.3586, 0.8445, 0.904], ["O", 0.3908, 0.8976, 0.5315], ["O", 0.8676, 0.645, 0.5087], ["O", 0.0495, 0.68, 0.0074], ["O", 0.6545, 0.0701, 0.861], ["O", 0.2139, 0.8788, 0.7496], ["O", 0.176, 0.5947, 0.6396], ["O", 0.6477, 0.0383, 0.5947], ["Y", 0.3803, 0.5312, 0.8315], ["Y", 0.7749, 0.2226, 0.5363], ["O", 0.5751, 0.9325, 0.3655], ["N", 0.5483, 0.6992, 0.2773], ["Y", 0.07, 0.8483, 0.8616], ["N", 0.1815, 0.0764, 0.5888], ["Y", 0.8448, 0.1285, 0.8281], ["O", 0.5186, 0.0921, 0.2], ["Y", 0.9146, 0.0652, 0.2519], ["Y", 0.8887, 0.6133, 0.1259], ["Y", 0.2845, 0.7567, 0.6259], ["Sc", 0.5401, 0.6304, 0.6148], ["N", 0.2985, 0.6214, 0.1955], ["O", 0.4219, 0.502, 0.6419], ["O", 0.8748, 0.8853, 0.5775], ["O", 0.8267, 0.0718, 0.4301], ["Sc", 0.8372, 0.911, 0.9986], ["O", 0.2743, 0.3824, 0.1406], ["O", 0.8585, 0.3637, 0.4523], ["Y", 0.2701, 0.2216, 0.5152], ["Y", 0.6429, 0.1377, 0.0653], ["O", 0.278, 0.1544, 0.1117]]}, "run_times": ["r²SCAN and HSE06 on the channel's crystal in our DFT code (4 atoms): 11 s on 16 vCPUs (Intel Xeon).", "melt, quench and vibrations of the glass with PET-MAD, 6 runs (104 atoms): 1,548 to 1,673 s each on 4 vCPUs (AMD EPYC).", "r²SCAN relaxation of the glass in our DFT code, 6 runs (104 atoms): 219 to 1,127 s each on 16 vCPUs (Intel Xeon).", "levels of the glass in our DFT code, once with HSE06 and twice with dielectric-dependent PBE0, 6 runs (104 atoms): 398 to 725 s each on 16 vCPUs (Intel Xeon).", "melt and quench of the insulator on the channel with PET-MAD, 10 runs (283 atoms): 1,204 to 2,532 s each on 16 vCPUs (AMD EPYC).", "r²SCAN relaxation of the stack in our DFT code, 10 runs (373 atoms): 457 to 1,214 s each on 16 vCPUs (Intel Xeon)."]}